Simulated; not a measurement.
{"material": "amorphous Zr₇₇Ge₅Te₁₈ oxide", "nominal_atomic_percent": {"Ge": 1.67, "O": 66.67, "Te": 6.0, "Zr": 25.67}, "how_its_cells_were_made": "The learned potential PET-MAD-S 1.6 cooled 6 melts of about 100 atoms (starting temperature 3300 to 4100 K) at 73 to 240 K/ps, with its pressure corrected to DFT's, to 45% of their starting temperature, and then to 300 K in a few ps. VASP, in r²SCAN+rVV10 without spin, then relaxed each glass's atoms and volume at 0 K. Springs kept the hot anions from pairing. So fast a quench leaves more disorder than a real glass has, and the composition may really crystallise or unmix.", "cell": "Number 1 of 6. One cell's values scatter about the glass's.", "atoms_in_the_cell": {"Ge": 2, "O": 68, "Te": 6, "Zr": 26}, "structure": {"method": "A learned potential's quench, last relaxed in r²SCAN+rVV10 by our DFT code.", "cubic_cell_side_angstrom": 11.04, "positions_angstrom": {"Ge": [[7.81, 0.61, 0.43], [1.52, 2.34, 1.58]], "O": [[6.99, 4.51, 5.02], [9.26, 10.92, 8.11], [7.43, 6.89, 0.78], [1.69, 0.59, 1.62], [10.1, 7.0, 10.8], [2.3, 8.04, 8.25], [1.51, 8.36, 0.88], [9.5, 8.01, 1.99], [9.43, 4.77, 7.1], [4.59, 6.86, 9.26], [2.22, 9.45, 3.18], [4.23, 6.24, 1.12], [10.7, 9.97, 3.1], [1.73, 2.55, 3.46], [7.93, 4.89, 2.55], [6.32, 1.25, 10.61], [7.38, 10.14, 10.35], [7.32, 6.52, 6.4], [10.94, 7.0, 8.34], [8.21, 7.75, 9.01], [6.14, 4.02, 0.3], [5.59, 6.72, 3.42], [9.23, 3.64, 4.41], [2.23, 9.5, 5.96], [10.86, 2.95, 1.74], [4.36, 9.31, 1.25], [0.15, 6.06, 2.37], [2.0, 6.33, 10.08], [5.56, 3.69, 2.81], [4.67, 1.79, 8.56], [4.96, 7.53, 6.32], [4.85, 5.21, 7.3], [4.45, 1.31, 2.72], [10.01, 2.06, 6.35], [8.18, 2.89, 9.49], [4.43, 10.82, 6.95], [7.44, 9.61, 5.71], [3.68, 4.9, 4.58], [1.26, 2.53, 10.75], [7.3, 5.4, 9.07], [9.44, 1.06, 10.93], [3.56, 4.34, 10.16], [2.56, 6.96, 3.27], [2.16, 3.89, 8.04], [6.9, 0.52, 7.56], [6.26, 9.05, 8.03], [8.26, 10.27, 1.57], [9.14, 1.15, 3.59], [6.9, 3.07, 7.33], [9.16, 4.7, 0.04], [10.83, 4.43, 9.25], [2.06, 6.29, 6.35], [1.61, 10.09, 10.05], [3.15, 3.34, 1.58], [0.67, 3.78, 5.56], [0.51, 9.73, 7.91], [4.76, 9.43, 4.13], [9.75, 8.35, 6.37], [1.82, 0.98, 8.38], [4.02, 10.05, 9.57], [0.7, 0.48, 4.94], [0.51, 7.36, 4.68], [10.44, 2.05, 8.8], [6.55, 1.76, 4.88], [10.19, 9.46, 10.31], [3.8, 2.3, 5.63], [7.24, 1.76, 1.76], [3.71, 1.27, 10.99]], "Te": [[8.92, 10.3, 3.42], [2.38, 10.78, 4.53], [8.67, 5.41, 5.44], [1.72, 5.71, 4.5], [2.69, 5.29, 0.54], [6.45, 3.72, 9.31]], "Zr": [[2.9, 2.43, 9.35], [10.92, 0.08, 9.29], [10.87, 2.32, 4.41], [6.2, 5.56, 1.7], [8.56, 1.8, 7.69], [0.8, 8.09, 9.96], [5.17, 2.23, 1.13], [2.65, 10.12, 8.05], [6.17, 6.98, 8.2], [0.65, 8.03, 6.68], [9.4, 5.96, 1.61], [5.37, 5.78, 5.36], [3.76, 2.9, 3.77], [7.5, 2.85, 3.55], [3.1, 5.92, 8.27], [2.91, 10.45, 0.54], [8.4, 9.23, 7.43], [5.43, 1.79, 6.59], [5.52, 9.41, 5.94], [9.42, 5.88, 9.22], [5.75, 10.87, 9.14], [8.56, 8.56, 0.1], [0.53, 8.11, 2.63], [0.23, 3.49, 7.47], [4.14, 8.14, 2.78], [10.18, 3.02, 10.73]]}}, "density": {"method": "The volume that VASP's r²SCAN+rVV10 gave after the learned potential's quench.", "known_error": "It was 4% from the measured density (root mean square) in 45 oxide glasses and dense films.", "g_per_cm3": 5.39}, "thermal_conductivity": {"method": "Calculated by the harmonic theory of Allen and Feldman, in r²SCAN+rVV10 without spin, by our plane-wave PAW DFT code. That relaxed the cell's atoms again at its volume, to 0.003 eV/Å, and found its force constants by perturbation theory, at 500 eV and Γ. They were interpolated to 4×4×4 wavevectors, with the long-ranged forces of the Born charges. A mode's diffusivity sums its couplings to the others by the heat flux, and we gave that sum's delta function a Gaussian's standard deviation of 1.1 meV, which is four spacings of the lower half of the modes. The modes have Bose–Einstein statistics, and the structure is frozen at every temperature. Anharmonicity, the long free paths of sound waves, any electrons' heat and a film's interfaces are left out.", "known_error": "It usually reads low, and it failed its check on films. For about 55 bulk oxide glasses at room temperature, it gave a median 0.8 of the measured value, and 0.65 to 1.1 for eight in ten. About a quarter of those were measured as diffusivities, which we multiplied by our own heat capacities. For 19 oxide and nitride films the median was 0.8 too, but that range was 0.5 to 1.6, and it predicted the changes between one laboratory's films no better than assuming none. In–Zn and In–Ga–Zn oxides read 0.45 to 0.75, and no oxide of Hf or Zr could be checked. Other temperatures are nearly unchecked, and the cold values can be much lower still, as Si₃N₄'s was at 100 K.", "at_300_k_w_per_m_k": 0.88, "along_x_y_and_z_at_300_k_w_per_m_k": [0.907, 0.858, 0.875], "by_temperature_w_per_m_k": {"100 K": 0.434, "150 K": 0.605, "200 K": 0.729, "250 K": 0.817, "300 K": 0.88, "400 K": 0.958, "500 K": 1.0, "600 K": 1.03}}, "dielectric_response": {"method": "Perturbation theory in r²SCAN+rVV10 by our DFT code, on a shifted 2×2×2 mesh, with the ions' part from the harmonic modes at Γ. One soft mode can dominate that part in a cell.", "known_error": "These weren't themselves checked against measurements. In 356 oxide cells both constants were a median 2% above those of a method in VASP, whose static constant erred by about 25% against measured oxides. That one was 1.6 to 1.8 times too high for five of nine films with much La or Zr, and only 0.4 to 0.6 of the four highest measured constants, those of Nb₂O₅, SrTa₂O₆, LaLuO₃ and a bismuth borate.", "electronic_dielectric_constant": 4.58, "static_dielectric_constant": 21.2, "mean_born_charges_e": {"Ge": 3.88, "O": -2.48, "Te": 4.39, "Zr": 5.16}}, "notes_on_the_results": {"remarks": ["1 of the 6 melts showed Bragg peaks at first, and ended amorphous only when cooled again, faster."]}, "run_times": ["r²SCAN+rVV10 relaxation, perturbation theory with a field and Allen–Feldman sums in our DFT code (102 atoms): 669 s on 16 vCPUs (AMD EPYC)."]}